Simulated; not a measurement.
{"formula": "Bi3CoO7", "space_group": "Ama2", "property": "lattice thermal conductivity", "of": {"temperature_K": 300}, "method": {"name": "the phonons' Boltzmann equation with three-phonon, four-phonon and isotope scattering, and wave-like tunnelling between branches, on forces from r²SCAN+U", "program": "The DFT code, phono3py 4.13 and FourPhonon 1.3, with our own scripts for the force constants", "known_error": "In our test of r²SCAN near 300 K on 44 crystals that are bonded in three dimensions, it lay typically 13% above single crystals' measured values and 50% above polycrystals', and one in ten was off by a factor of 2."}, "notes": ["The crystal is taken as perfectly ordered, and any mixing of its elements on one kind of site, as in a solid solution, would usually lower the conductivity, and greatly if their masses differ widely.", "The conductivity is a mean over directions, for the perfect lattice as it is at 0 K, whether or not that survives to this temperature.", "The force constants were fitted to the forces in 70 randomly displaced supercells, with Born charges found by perturbation theory with r²SCAN+U.", "The strongest bonds set the cubic forces' share, which says little of a loosely held atom.", "The carriers' medians are weighted by the heat that each mode carries, and that of the free path needn't be the product of the other two. These medians follow whichever modes still carry the heat, so more scattering can raise them.", "Branches are counted from the lowest at each wavevector.", "The phonons' mesh has 250 wavevectors, and a listed mode's share of the heat is that of all its equivalent wavevectors together. The modes nearest Γ also stand for the longer waves that the mesh misses, so their shares, and those of the lowest frequencies, depend on the mesh.", "Tunnelling between branches is in the conductivity, and is left out of the shares of the heat and of the medians.", "An element's sites are numbered in the order in which the structure lists them.", "Wavevectors q are in the reciprocal axes of the conventional cell.", "The vibrations are calculated without spin–orbit coupling, which can shift them with such heavy atoms.", "The remaining notes are on the crystal's structure and ground state.", "In a compound of low-spin Fe, Co or Ni without moments, the gap in r²SCAN+U can be too wide as well as too narrow."], "caution": "Some of these results are doubtful; see the notes after them.", "structure": {"cell": {"a": 7.413, "b": 10.132, "c": 7.723}, "sites": [["Bi", "4a", 0, 0, 0], ["Bi", "4b", 0.25, 0.2004, 0.3363], ["Bi", "4b", 0.25, 0.2466, 0.7947], ["Co", "4a", 0, 0, 0.5805], ["O", "4b", 0.25, 0.067, 0.5838], ["O", "4b", 0.25, 0.1338, 0.0168], ["O", "4b", 0.25, 0.3429, 0.555], ["O", "8c", 0.028, 0.3734, 0.2616], ["O", "8c", 0.0433, 0.3724, 0.8919]], "relaxed_in": "r²SCAN+U (U = 2.3 eV on Co)", "starting_structure": "a calculated one from the Alexandria database"}, "values": {"conductivity_W_per_m_K": 2.1, "conductivity_by_axis_W_per_m_K": null, "isotopically_pure_conductivity_W_per_m_K": 2.1, "conductivity_in_100_nm_grains_W_per_m_K": 1.7, "frequency_below_which_heat_is_carried_in_100_nm_grains_cm-1": {"50%": 47, "90%": 221}, "percent_of_heat_by_the_lowest_three_branches_in_100_nm_grains": 62, "lattice_thermal_diffusivity_mm2_per_s": 0.84, "isochoric_heat_capacity_MJ_per_m3_K": 2.56, "heat_carriers": {"median_free_path_nm": 25, "median_speed_km_per_s": 2.1, "median_lifetime_ps": 12, "percent_of_heat_capacity_that_carries_half_the_heat": 0.55}, "frequency_below_which_heat_is_carried_cm-1": {"50%": 43, "90%": 181}, "percent_of_heat_by_frequency_cm-1": {"0 to 50": 63, "50 to 100": 19, "100 to 150": 6, "150 to 200": 4, "200 to 250": 2, "250 to 300": 2, "300 to 350": 1, "over 350": 4}, "percent_of_heat_by_branch": {"1": 23, "2": 29, "3": 19, "4": 1, "5": 1, "6": 1, "7 to 66": 26}, "modes_that_carry_the_most_heat": [{"branch": 2, "at": "q = (1/5, 1/5, 0)", "equivalent_wavevectors": 4, "frequency_cm-1": 29, "speed_km_per_s": 2.3, "lifetime_ps": 38, "percent_of_heat": 4.4}, {"branch": 3, "at": "q = (0, 1/5, 0)", "equivalent_wavevectors": 2, "frequency_cm-1": 30, "speed_km_per_s": 4.4, "lifetime_ps": 24, "percent_of_heat": 4.3}, {"branch": 3, "at": "q = (0, 0, 1/5)", "equivalent_wavevectors": 2, "frequency_cm-1": 39, "speed_km_per_s": 3.8, "lifetime_ps": 18, "percent_of_heat": 3.4}, {"branch": 2, "at": "q = (0, 1/5, 1/5)", "equivalent_wavevectors": 4, "frequency_cm-1": 28, "speed_km_per_s": 2.1, "lifetime_ps": 35, "percent_of_heat": 3.4}, {"branch": 3, "at": "q = (1/5, 0, 0)", "equivalent_wavevectors": 2, "frequency_cm-1": 44, "speed_km_per_s": 4.3, "lifetime_ps": 12, "percent_of_heat": 3.3}, {"branch": 1, "at": "q = (1/5, 0, 0)", "equivalent_wavevectors": 2, "frequency_cm-1": 21, "speed_km_per_s": 2.3, "lifetime_ps": 42, "percent_of_heat": 3.1}, {"branch": 2, "at": "q = (1/5, 1/5, 1/5)", "equivalent_wavevectors": 8, "frequency_cm-1": 36, "speed_km_per_s": 2.1, "lifetime_ps": 17, "percent_of_heat": 3.0}, {"branch": 1, "at": "q = (1/5, 1/5, 0)", "equivalent_wavevectors": 4, "frequency_cm-1": 26, "speed_km_per_s": 2.2, "lifetime_ps": 25, "percent_of_heat": 2.7}], "heat_capacity_weighted_anharmonic_linewidth_percent_of_frequency": 3.5, "cubic_forces_at_classical_thermal_displacements_percent_of_harmonic": 15, "four_phonon_percent_of_heat_carrying_phonons_scattering": 6, "tunnelling_percent_of_conductivity": 21}, "ground_state": {"method": "r²SCAN+U", "program": "dft", "energy_above_hull_meV_per_atom": 86, "magnetic_order": "none"}, "notes_on_the_results": {"notes": ["The values by direction aren't settled, since the mesh of phonons is too coarse for them.", "The conductivity would be 5% higher without four-phonon scattering, and unchanged in the relaxation-time approximation.", "Our own correction for the longest sound waves, which phono3py's mesh samples poorly, gives 14% of the conductivity.", "The grains' walls are taken to scatter every phonon. The conductivity in grains includes 0.45 W/(m K) of tunnelling, which was calculated again with the walls' scattering added to the modes' widths.", "Tunnelling isn't calculated again for the mean values without four-phonon scattering and with one isotope of each element, but is held at 0.45 W/(m K).", "By the fitted force constants, the lowest optical mode at Γ is 59 cm⁻¹, moving the atoms mostly along a, with 98% of its kinetic energy on Bi (59% on Bi2 and 38% on Bi3); and the lowest mode of the waves that double the cell, at q = (0, 1/2, 1/2), is 43 cm⁻¹, with 88% of its kinetic energy on Bi (49% on Bi1 and 28% on Bi2). A mode can be low because its atoms are heavy, so these shares needn't show which atom is held most loosely.", "A separate calculation of its harmonic spectrum, by frozen waves, found no imaginary mode at its own wavevectors.", "The remaining notes are on the crystal's structure and ground state.", "The crystal's relaxation moved far from the starting structure.", "The crystal's relaxation began in space group C222_1 with 22 atoms in the primitive cell, and didn't keep that symmetry."]}, "run_times": {"this_property": ["Drawing of randomly displaced supercells: 3 s on 4 vCPUs (AMD EPYC).", "r²SCAN+U single point, 74 runs: from 12 s (66 atoms, 2×2×2 k-mesh) to 88 s (110 atoms, 18 k-points) on 16 vCPUs (AMD EPYC), summing to 35 min.", "r²SCAN+U DFPT permittivity and Born charges with their ground state (22 atoms, 144 k-points, further k-points of its own for the field's response): 4.7 min on 16 vCPUs (AMD EPYC).", "phono3py and FourPhonon, phonon Boltzmann transport with three-phonon scattering and randomly sampled four-phonon processes, after a fit of force constants to given forces (22 atoms, 250 three-phonon q-points): 5.3 min on 16 vCPUs (AMD EPYC).", "Together these used 12 vCPU-hours."]}}